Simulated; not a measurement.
{"formula": "Th2Zn17", "space_group": "R-3m", "property": "optical response and colour of a metal", "method": {"name": "r²SCAN", "program": "dft", "known_error": "In our tests on 21 metals, its reflectance near 633 nm missed the measured one by 4 percentage points in the median, but by 19 to 28 in copper, TiN and AuAl₂, and in an earlier test by 38 in VN."}, "notes": ["The spectrum is that of independent particles, without local fields or spin–orbit coupling. The free electrons' damping isn't calculated, but taken as 0.1 eV. The transitions between bands are smeared by 0.1 eV, and their lifetimes, which would smooth peaks and dips, are left out.", "A reflectance is a flat surface's at normal incidence, and the colour is that of its mirror reflection in daylight. They and ε are means over polarisations. The film is free-standing and has that mean ε, and the sunlight is AM1.5G. The sphere is far smaller than the wavelength, and a value for a range is a mean over photon energy.", "The lowest plasmon is taken as the first energy at which ε₁ rises through zero with an ε₂ under 2, or under 5 if that zero is sharp. The strongest peak of energy loss can lie far higher. Over 8 eV ε₁ often grazes zero, so the plasmon can be many eV wide, and another zero could have counted. Its energy hasn't been tested against measurement."], "structure": {"cell": {"a": 8.959, "c": 13.078}, "sites": [["Th", "6c", 0, 0, 0.3377], ["Zn", "6c", 0, 0, 0.0983], ["Zn", "9d", 0.5, 0, 0.5], ["Zn", "18f", 0.2904, 0, 0], ["Zn", "18h", 0.1636, 0.8364, 0.487]], "relaxed_in": "r²SCAN", "starting_structure": "a calculated one from the Materials Project"}, "values": {"unscreened_plasma_energy_of_free_electrons_eV": 3.96, "least_unscreened_plasma_energy_over_polarisations_eV": 3.8, "polarisation_of_plasmon_and_onset": "along c", "lowest_plasmon_eV": 13.1, "interband_onset_eV": null, "reflectance_percent": {"450 nm": 68, "550 nm": 69, "633 nm": 66, "650 nm": 66}, "permittivity_at_633_nm": {"ε1": -6.1, "ε2": 39}, "interband_ε2": {"0.5 eV": 60, "0.75 eV": 51, "1 eV": 47, "1.25 eV": 46, "1.5 eV": 49, "2 eV": 38, "3 eV": 14, "5 eV": 8.1}, "plasmonic_quality_−ε1/ε2_at_633_nm": 0.16, "colour_CIELAB": {"L*": 86, "a*": -2, "b*": 1, "C*": 2}, "sunlight_absorbed_by_an_opaque_piece_percent": 33, "daylight_through_a_10_nm_film_percent": 11, "width_of_hyperbolic_range_eV": 0.0, "absorption_of_a_small_sphere_in_water_um2_per_um3": {"400 to 700 nm": 10, "700 to 1350 nm": 3.0}, "mean_interband_ε2_from_800_to_2500_nm": 49}, "ground_state": {"method": "r²SCAN", "program": "dft", "energy_above_hull_meV_per_atom": 0, "magnetic_order": "none"}, "notes_on_the_results": {"notes": ["The free electrons' plasma energy is 3.96 eV (3.8 across c and 4.3 along c). The plasmon is given for light polarised along c, where the crystal conducts best. That polarisation's ε₁ first rises through zero at 0.74 eV, but with an ε₂ of 49 that is too damped to count as a plasmon. The lowest zero that is sharp, or has little loss, is the plasmon at 13.10 eV.", "For light polarised along c, the ε₂ of the transitions between bands is already over 1 at 0.3 eV, the lowest energy that is looked at, so no onset is given. A clear window, in which it stays under 1 just above the plasmon, is looked for only where the plasmon lies under 5 eV.", "The absorption of a small sphere of it in water has no strong, clear peak between 0.5 and 5 eV, but rises to 54 μm² per μm³ by 5 eV. The sphere's plasmon needs ε₁ near −3.5 and a small ε₂.", "From 0.67 eV to 0.73 eV, ε₁ is negative for one polarisation and positive for another. But to count as hyperbolic it has to be larger in size than ε₂ in both, and no such range is 0.05 eV wide. Within that stretch it comes nearest at 0.72 eV, where ε is 2.2 + 59i across c and −1.7 + 50i along c."]}, "run_times": {"this_property": ["r²SCAN single point with independent-particle optics (19 atoms, 200 k-points, 230 bands, k·p interpolation between the k-points): 3.8 min on 4 vCPUs (AMD EPYC)."]}}